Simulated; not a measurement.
{"formula": "Ti3SnO8", "space_group": "P2", "property": "effective masses", "method": {"name": "r²SCAN without spin–orbit coupling or phonons, as the bare bands' conductivity masses, averaged over each edge's carriers at 300 K", "program": "The DFT code and BoltzTraP2 26.3.1", "known_error": "We have no test on bands as narrow as its holes', whose masses depend strongly on the functional, and whose real carriers often hop as small polarons, while in our tests the electrons' masses of 12 semiconductors were 8% off HSE06's."}, "notes": ["A carrier's mass is the harmonic mean over directions.", "The distance to the next band is the least at one k-point, among the states within 0.1 eV of the edge.", "Coordinates of k are in the reciprocal axes of the conventional cell.", "The remaining notes are on the crystal's structure and ground state.", "The gap in r²SCAN is typically 20 to 30% too narrow, by our tests."], "structure": {"cell": {"a": 4.599, "b": 5.589, "c": 4.97, "beta": 90.49}, "sites": [["Ti", "1a", 0, 0, 0], ["Ti", "1b", 0, 0.658, 0.5], ["Ti", "1c", 0.5, 0.5131, 0], ["Sn", "1d", 0.5, 0.1578, 0.5], ["O", "2e", 0.2188, 0.9296, 0.6772], ["O", "2e", 0.2324, 0.7054, 0.175], ["O", "2e", 0.2651, 0.2091, 0.155], ["O", "2e", 0.2694, 0.4453, 0.6739]], "relaxed_in": "r²SCAN", "starting_structure": "a calculated one from the Alexandria database"}, "values": {"electron_mass_mₑ": 1.7, "electron_masses_by_direction_mₑ": {"at 33° from c": 1.0, "along b": 2.1, "at 33° from the normal to the bc plane": 4.0}, "electron_density_of_states_mass_mₑ": 2.0, "effective_density_of_conduction_states_at_300_K_per_cm3": 7.1e+19, "conduction_bottom_at": "zone-boundary point k = (0, 0, 0.5)", "distance_to_the_next_conduction_band_eV": 0.31, "hole_mass_mₑ": 3.4, "hole_masses_by_direction_mₑ": {"at 2° from a": 2.0, "along b": 4.5, "at 2° from the normal to the ab plane": 5.7}, "hole_density_of_states_mass_mₑ": 3.4, "effective_density_of_valence_states_at_300_K_per_cm3": 1.6e+20, "valence_top_at": "Γ", "distance_to_the_next_valence_band_eV": 0.06}, "ground_state": {"method": "r²SCAN", "program": "dft", "energy_above_hull_meV_per_atom": 23, "magnetic_order": "none"}, "run_times": {"this_property": ["r²SCAN single point with band energies (12 atoms, 72 k-points, bands at 126 k-points): 16 s on 4 vCPUs (AMD EPYC).", "r²SCAN single point with band energies, 4 runs (12 atoms, 72 k-points): from 7 s to 11 s (both of those: bands at 320 k-points) on 16 vCPUs (AMD EPYC), summing to 36 s.", "BoltzTraP2, band interpolation and Boltzmann transport (12 atoms, 6 bands, 625 irreducible k-points): 10 s on 4 vCPUs (AMD EPYC).", "Together these used 11 vCPU-minutes."]}}